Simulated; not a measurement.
{"step": "Al(acac)* → Al* + acac*", "abbreviations": {"acac": "acetylacetonate, C5H7O2"}, "face": "NiAl(100)", "about": "Part of a network of reactions for the thermal atomic layer deposition of NiAl on itself. The slab was cut from the crystal at rev-vdW-DF2's lattice (a = 2.881 Å), and is 8.6 Å thick, with its lowest 57% of atoms held and Al outermost. In rev-vdW-DF2 its surface energy is 26% above that of the lowest face that was tried, (110), at chemical potentials midway between those of the film's equilibria with its two neighbouring solids. In rev-vdW-DF2's tests of this slab with Cl, CO and an adatom, a finer k-mesh than the energies' moved an energy of adsorption by up to 0.02 eV (1.4%), a wider cell (where the site was the same) by 0.007 eV (0.4%), and more held layers by 0.03 eV (1.9%), where the percentages are of those energies' mean size.", "method": "Plane-wave PAW DFT in our DFT code. rev-vdW-DF2 made the structures and vibrations, from starts that learned potentials proposed, and r²SCAN+rVV10, optB88-vdW and RPBE are single points on those structures. optB88-vdW is close kin to rev-vdW-DF2, so their agreement shows little, and RPBE has no dispersion, so it binds large fragments too weakly. A star marks what is adsorbed. Each fragment is alone in its cell on a clean face, where a film that grows is crowded and rough. Energies are electronic, with no zero-point energy unless they say so. The slab is Al48Ni36, with its lowest 48 atoms held, in a cell of 1.00 nm² by 25 Å, with a dipole correction. Its k-mesh is 2×2 shifted for structures and 3×3 shifted for energies, which are extrapolated from a Gaussian smearing of 0.2 eV. Each energy had a search for lower electronic states. rev-vdW-DF2's also tested for a magnet, and the other methods have spin only where it found one. Wavenumbers are with the slab held still, so by the reduced mass the stretch of a bond to one of its atoms is too low, by up to about half where that atom is much the lighter. Reactants and products are each at their lowest found, and apart, from runs that aren't among those timed here. Atoms count as bonded within 1.22 times the sum of their covalent radii plus 0.1 Å, and hollows of different stacking aren't told apart.", "search": "The learned potential PET-MAD began 32 scans, and refined the lowest, which it also tried at 24 other places. Another learned potential climbed from 32 copies of the lowest tops. DFT tried 4 of the lowest paths, and a lower one may exist. Moves between sites and conformers are taken to be faster than the step. One calculator jumped between all these structures, which is the likely cause of any warning on its trajectory's energy.", "known_errors": ["Against 15 barriers of small molecules on Ru, Rh, Ir and NiAl, derived from measurements (three are those of functionals that match molecular beams, one of them RPBE), the mean absolute error was 0.41 eV (46% of the mean size) in rev-vdW-DF2, 0.50 (55%) in r²SCAN+rVV10, 0.35 (39%) in optB88-vdW and 0.16 (18%) in RPBE. On average rev-vdW-DF2 put the 7 from the gas 0.56 eV (77%) too low, the 5 splittings on the surface 0.29 eV (31%) too low and the 3 recombinations 0.28 eV (22%) too high. In rev-vdW-DF2, 29 differences between them of over 0.2 eV (0.87 on average) were 58% off, and 86% had the right sign. So rev-vdW-DF2 missed our pass mark (0.2 eV and 25%, with differences under 50% off and 85% right in sign). RPBE met it. Trends between faces are barely tested. No measured case had a halogen, a precursor or a large ligand, or was on Mo or a silicide.", "In all 26 whole reactions that were checked against tabulated enthalpies (of metal halides, carbonyls and RuO₄), all four methods put the way from the gaseous precursor to the film too far uphill, by a mean 1.6 to 1.9 eV a molecule (47% to 57% of the mean size). Their spread doesn't show this error, and how it's shared among the steps is unknown.", "A random 162 steps were searched again on PET-MAD alone, about three times as hard and from another seed. In rev-vdW-DF2 its top was over 0.1 eV lower (about 14% of a typical barrier) in 24, and that much higher in 11. Only 10 of the lower ones were converged saddles that lead to the products, and those were at most 0.5 eV lower.", "As a test of the program alone, VASP made r²SCAN+rVV10 single points on the same structures for 1099 steps of smaller fragments without spin. Its barriers differed from our DFT code's by a mean 0.004 eV (0.6% of their mean size), and by at most 0.03."], "outcome": "The top is a saddle that was converged on DFT's forces, with a negative curvature along its mode. DFT relaxations from its two sides gave the structures before and after it. Those could stop at 0.05 eV/Å, so either may be a shelf and no true minimum. It's the highest point of a path of several stages, not all of which DFT followed. The reactants are still whole on both sides of this saddle, so it only changes how they're bound. A further search went on from there towards the products, and its top lies 0.15 eV lower in rev-vdW-DF2.", "top_above_the_reactants_eV": {"rev-vdW-DF2": 0.39, "r²SCAN+rVV10": 0.56, "optB88-vdW": 0.33, "RPBE": 0.38, "range": "0.23 eV, 55% of their mean size (0.23 eV without RPBE)"}, "reaction_energy_eV": {"rev-vdW-DF2": -0.66, "r²SCAN+rVV10": -0.66, "optB88-vdW": -0.73, "RPBE": -0.7, "range": "0.07 eV, 10% of their mean size (0.07 eV without RPBE)", "signs": "agree"}, "rates": {"about": "By transition-state theory, at kT/h over the highest in free energy of the top and the two sides, with no tunnelling, diffusion or count of equivalent paths. Where two fragments meet, a constant is per site, and is to be multiplied by both coverages. The adsorbate's atoms vibrate harmonically on a rigid slab, with imaginary modes and those under 50 cm⁻¹ raised to that, which understates the entropy of what is loosely bound.", "°C": [200, 300, 400], "forward": {"rev-vdW-DF2_zero_point_change_to_the_top_eV": -0.02, "rev-vdW-DF2_prefactor_over_the_top_at_300_°C_per_s": "7.8e+12", "log10_rate_constant_per_s": {"rev-vdW-DF2": [8.9, 9.6, 10.1], "r²SCAN+rVV10": [7.1, 8.2, 8.9], "optB88-vdW": [9.5, 10.1, 10.6], "RPBE": [9.0, 9.7, 10.2], "range": [2.4, 1.9, 1.7], "range_without_RPBE": [2.4, 1.9, 1.7]}}, "backward": {"rev-vdW-DF2_zero_point_change_to_the_top_eV": 0.03, "rev-vdW-DF2_prefactor_over_the_top_at_300_°C_per_s": "5.5e+13", "log10_rate_constant_per_s": {"rev-vdW-DF2": [2.2, 4.2, 5.7], "r²SCAN+rVV10": [0.5, 2.8, 4.5], "optB88-vdW": [2.1, 4.2, 5.6], "RPBE": [1.9, 4.0, 5.5], "range": [1.7, 1.4, 1.2], "range_without_RPBE": [1.7, 1.4, 1.2]}}}, "in_rev-vdW-DF2": {"apart": {"Al(acac)*": "Al to 4 Al; C to 1 Al; O to 1 Al (×2)", "Al*": "Al to 4 Al", "acac*": "C to 1 Al (×3); O to 2 Al (×2)"}, "along_the_path": {"before": {"eV_against_the_top_on_the_structures_mesh": -0.38, "parting_Al1–O7_Å": 1.92, "bonded": "Al to 4 Al; C to 1 Al; O to 1 Al (×2)"}, "top": {"eV_against_the_top_on_the_structures_mesh": 0.0, "parting_Al1–O7_Å": 1.88, "bonded": "Al to 2 Al; C to 1 Al (×2); O to 1 Al (×2)"}, "after": {"eV_against_the_top_on_the_structures_mesh": -0.3, "parting_Al1–O7_Å": 1.95, "bonded": "Al to 4 Al; C to 1 Al; O to 1 Al (×2)"}}, "at_the_top": {"bonds_to_the_slab_Å": {"Al1–Al(s)": [2.93, 2.96], "C6–Al(s)": [2.09], "O7–Al(s)": [1.85], "C8–Al(s)": [2.5], "O15–Al(s)": [1.81]}, "own_bonds_Å": {"C2–C6": 1.52, "Al1–O7": 1.88, "C6–O7": 1.5, "C6–C8": 1.51, "C8–C10": 1.39, "C10–C11": 1.5, "C10–O15": 1.33}, "bader_charge_e": -1.9, "bader_charges_e": {"Al1": 0.64, "C2": 0.03, "C6": -0.13, "O7": -1.47, "C8": -0.28, "C10": 0.6, "C11": 0.01, "O15": -1.36}, "work_function_eV": {"clean": 4.22, "with_it": 3.75}, "largest_move_of_a_slab_atom_Å": 0.15, "wavenumbers_cm-1": "56i 77 89 104 136 154 171 191 214 239 271 284 336 363 423 459 471 531 583 681 721 826 872 937 983 1003 1008 1061 1115 1185 1335 1344 1352 1406 1414 1420 1433 1502 2900 2913 2965 2967 2995 3028 3039", "structure_Å": "Al1 0.00 0.00 2.54; C2 -3.15 1.65 3.02; H3 -4.00 2.32 3.19; H4 -2.58 1.58 3.97; H5 -3.54 0.65 2.78; C6 -2.28 2.16 1.88; O7 -1.18 1.17 1.67; C8 -1.74 3.53 2.21; H9 -2.47 4.14 2.75; C10 -0.42 3.95 2.33; C11 -0.07 5.15 3.17; H12 0.64 5.80 2.64; H13 0.45 4.79 4.08; H14 -0.95 5.73 3.48; O15 0.62 3.32 1.80; Al(s) -0.89 0.80 -0.13; Al(s) 1.48 -0.76 0.10; Al(s) -3.24 2.33 0.03; Al(s) -1.68 4.75 0.02; Al(s) 0.77 3.15 0.00"}}, "run_times": ["a search for a fragment's poses with the learned potential PET-MAD (99 atoms): 582 s on 16 vCPUs (Intel Xeon).", "a search for a step's saddles with the learned potential PET-MAD, 2 runs (99 atoms): 1,173 to 1,272 s each on 16 vCPUs (AMD EPYC).", "rev-vdW-DF2 search for a saddle and its ends in our DFT code, with the learned potential PET-MAD choosing the steps, 3 runs (99 atoms): 406 to 689 s each on 16 vCPUs (AMD EPYC, Intel Xeon).", "rev-vdW-DF2 relaxation of a slab in our DFT code (84 atoms): 53 s on 16 vCPUs (Intel Xeon).", "rev-vdW-DF2 single point on a slab in our DFT code, with a search for lower electronic states, 3 runs (84 to 99 atoms): 25 to 516 s each on 16 vCPUs (AMD EPYC, Intel Xeon).", "r²SCAN+rVV10 single point on a slab in our DFT code, with a search for lower electronic states, 2 runs (84 to 99 atoms): 114 to 214 s each on 16 vCPUs (AMD EPYC, Intel Xeon).", "optB88-vdW single point on a slab in our DFT code, with a search for lower electronic states, 2 runs (84 to 99 atoms): 37 to 45 s each on 16 vCPUs (AMD EPYC).", "RPBE single point on a slab in our DFT code, with a search for lower electronic states, 2 runs (84 to 99 atoms): 58 to 94 s each on 16 vCPUs (Intel Xeon).", "searches for saddles and their ends with a learned potential, and not DFT (99 atoms): 23 s on one shared H100.", "rev-vdW-DF2 force constants of an adsorbate by finite differences in our DFT code, 3 runs (99 atoms): 333 to 1,009 s each on 16 vCPUs (AMD EPYC, Intel Xeon)."]}